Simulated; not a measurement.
{"formula": "CsTa(PO4)2", "space_group": "C2/m", "property": "surface energy and band edges", "of": {"face": "(1 1 -2)", "termination": "2 O, with O at 0.99 Å beneath it as cut"}, "method": {"name": "r²SCAN on a slab, with HSE06 for the band edges that are marked so", "program": "dft", "known_error": "In our tests on ten faces, ionisation energies were on average 0.4 eV off in HSE06 and 0.8 in r²SCAN, and up to 1.1 and 1.7 too low (MgO), and seven faces' affinities 0.3 and 0.4 eV off on average, and up to 0.9 and 1.2; the surface energy is untested."}, "notes": ["The band edges are the crystal's own, and leave out the face's states in the gap.", "The cut breaks 9.5 Cs–O (3.17 to 3.42 Å) and 3.2 Ta–O (1.97 Å) bonds per nm², for the two new faces together.", "The slab is bare and stoichiometric. A learned potential (PET-OMat) chose its cut and starting positions, from which r²SCAN relaxed it, with its middle held. A reconstruction may have been missed.", "The values leave out spin–orbit coupling.", "The remaining notes are on the crystal's structure and ground state.", "In a wide-gap oxide of Ti, V, Nb, Ta, Mo or W, the gap in r²SCAN is typically 0 to 15% below the measured edge of absorption, by our tests."], "values": {"surface_energy_J_per_m2": 0.66, "ionisation_energy_eV": 8.22, "electron_affinity_eV": 4.25, "ionisation_energy_hse06_eV": 9.08, "electron_affinity_hse06_eV": 3.96, "gap_at_face_eV": 2.87, "filled_surface_states_above_valence_top_eV": 1.11, "tensile_surface_stress_averaged_over_directions_N_per_m": 0.4, "outer_atoms_move_out_from_slab_middle_A": {"O": -0.15}}, "structure": {"cell": {"a": 8.737, "b": 5.246, "c": 8.879, "beta": 93.39}, "sites": [["Cs", "2a", 0, 0, 0], ["Ta", "2c", 0, 0, 0.5], ["P", "4i", 0.3563, 0, 0.6922], ["O", "4i", 0.2113, 0, 0.5813], ["O", "4i", 0.322, 0, 0.8531], ["O", "8j", 0.0486, 0.2636, 0.3521]], "relaxed_in": "r²SCAN", "starting_structure": "a calculated one from the Materials Project", "slab": {"atoms": 72, "thickness_A": 19.2, "surface_cell": {"a": 5.1, "b": 12.46, "gamma": 93.5}}}, "ground_state": {"method": "r²SCAN", "program": "dft", "energy_above_hull_meV_per_atom": 0, "magnetic_order": "none"}, "run_times": {"this_property": ["The learned potential PET-OMat, first guess at the structure, which DFT may not use (12 atoms): 11 s on 4 vCPUs (AMD EPYC).", "The learned potential PET-OMat, screening and relaxations of candidate slabs, 3 runs (at most 128 atoms): from 2.1 min (1 face) to 12 min (12 faces) on 16 vCPUs, summing to 18 min.", "r²SCAN relaxation in a fixed cell, 6 runs (8 k-points, cell with vacuum): from 35 s (48 atoms, 8 steps) to 76 s (72 atoms, 10 steps) on 16 vCPUs (AMD EPYC), summing to 5.0 min.", "r²SCAN single point, 8 runs (cell with vacuum): from 11 s (48 atoms, 3 k-points) to 48 s (72 atoms, 8 k-points) on 16 vCPUs, summing to 3.3 min.", "r²SCAN single point, 4 runs: from 6 s (12 atoms, 64 k-points) to 28 s (48 atoms, 3 k-points, cell with vacuum) on 4 vCPUs (AMD EPYC), summing to 51 s.", "r²SCAN single point with band energies, 3 runs (72 atoms, cell with vacuum): from 58 s (12 k-points, bands at 22 k-points) to 65 s (8 k-points, bands at 22 k-points) on 16 vCPUs (AMD EPYC), summing to 3.0 min.", "r²SCAN single point with band energies, 2 runs (12 atoms, bands at 1 k-point): 5 s (30 k-points) and 5 s (32 k-points) on 4 vCPUs (AMD EPYC).", "HSE06 single point with band energies (12 atoms, 30 k-points, bands at 3 k-points): 13 s on 16 vCPUs (AMD EPYC).", "HSE06 single point, 3 runs (48 atoms, cell with vacuum): from 37 s (3 k-points) to 67 s (6 k-points) on 16 vCPUs (AMD EPYC), summing to 2.7 min.", "Together these used 8.6 vCPU-hours.", "These runs were for 3 cuts of its faces together."]}}